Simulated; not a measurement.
{"formula": "Co3O2F4", "space_group": "P-1", "property": "relaxed structure and formation energy", "method": {"name": "r²SCAN+U (U = 2.3 eV on Co)", "program": "dft", "known_error": "On oxides and halides with a U in our tests, it missed measured formation enthalpies by 0.03 eV per atom and volumes by 1% on average. Its competing phases and elements may have used any of our builds. Put on one zero, their energies agreed within 0.13 meV per atom in nine of ten, but about one magnetic run in fifty ended in another state."}, "notes": ["A learned potential took the relaxation's first steps, and DFT finished it. No distortion of lower symmetry was looked for, except any that an order of spins or orbitals brings, so the crystal may be unstable against one.", "The hull is built from a list of measured and predicted phases of these elements, in the same method. Most of those were relaxed by a learned potential and then loosely by DFT, which in a few left the potential's cell as it was.", "The energies of the metals with a U, and of O₂, F₂ and Cl₂, each have a shift that is fitted to measured formation enthalpies.", "In our tests on fluorides of Cr and Co, the method favoured the metal's higher valence by about 0.2 eV per metal atom, which bears on the energy above the hull.", "A label such as Co1 counts that element's sites, in the structure's order.", "The formation energy is relative to Co's fitted energy, O₂'s fitted energy and F₂'s fitted energy.", "In our tests on five chlorides and bromides, the gap in r²SCAN with a U was up to 1.5 eV too narrow. We have tested no fluoride, whose gap may be several eV too narrow.", "r²SCAN+U can choose the wrong magnetic order, or give one to a crystal that really has none."], "caution": "Some of these results are doubtful; see the notes after them.", "values": {"formation_energy_eV_per_atom": -1.825, "energy_above_hull_meV_per_atom": 89, "band_gap_eV": 0.95, "gap_is_direct": false, "least_direct_gap_eV": 0.97, "density_g_per_cm3": 4.79, "volume_Å3_per_atom": 10.97, "magnetic_order": "ferrimagnetic", "kind_of_order_is_decided_in_this_method": false, "net_moment_μB_per_formula_unit": 3.0, "dimensions_of_bonding": 3, "is_polar": false, "nearest_neighbours_Å": {"Co–O": 1.74, "Co–F": 1.96}, "neighbours": {"Co1 and Co2": "2 O at 1.99 to 2.04 Å and 4 F at 2.06 to 2.11 Å [CoO₂F₄ octahedron, angles 77 to 103°]", "Co3": "3 O (1 at 1.75, 1 at 1.96 and 1 at 1.99 Å) and 3 F (1 at 2.07, 1 at 2.09 and 1 at 2.12 Å) [CoO₃F₃ octahedron, uneven bonds, angles 79 to 109°]", "Co4": "1 O at 1.74 Å and 5 F (1 at 1.96, 2 at 1.99 and 2 at 2.02 Å) [CoOF₅ octahedron, uneven bonds, angles 83 to 97°]", "O1": "3 Co (1 at 1.74, 1 at 1.96 and 1 at 1.99 Å)", "O2": "3 Co (1 at 1.75, 1 at 1.99 and 1 at 2.04 Å)", "F1, F2, F3 and F4": "3 Co at 1.96 to 2.12 Å"}, "shortest_distances_of_other_pairs_Å": {"Co–Co": 3.03}, "lowest_mixture_of_other_formulas": [{"formula": "CoF2", "space_group": "P4_2/mnm", "share_of_atoms": 0.667, "formation_energy_eV_per_atom": -2.363, "structure_is_from": "the Materials Project"}, {"formula": "Co3O4", "space_group": "Fd-3m", "share_of_atoms": 0.259, "formation_energy_eV_per_atom": -1.309, "structure_is_from": "the Materials Project"}, {"formula": "O2", "share_of_atoms": 0.074}], "energy_above_that_mixture_meV_per_atom": 89}, "structure": {"cell": {"a": 4.642, "b": 5.612, "c": 7.612, "alpha": 86.47, "beta": 86.93, "gamma": 87.16}, "sites": [["Co", "1a", 0, 0, 0], ["Co", "1e", 0.5, 0.5, 0], ["Co", "2i", 0.0162, 0.6491, 0.3257], ["Co", "2i", 0.4686, 0.1797, 0.3448], ["O", "2i", 0.1979, 0.3589, 0.4454], ["O", "2i", 0.1831, 0.6955, 0.115], ["F", "2i", 0.2265, 0.035, 0.7532], ["F", "2i", 0.308, 0.1919, 0.1065], ["F", "2i", 0.2988, 0.8688, 0.4377], ["F", "2i", 0.3004, 0.5539, 0.7619]], "relaxed_in": "r²SCAN+U (U = 2.3 eV on Co)", "before_relaxation": {"source": "a calculated one from the Materials Project", "space_group": "P-1", "cell": {"a": 4.717, "b": 5.632, "c": 7.692, "alpha": 85.73, "beta": 86.69, "gamma": 86.47}, "sites": [["Co", "1a", 0, 0, 0], ["Co", "1e", 0.5, 0.5, 0], ["Co", "2i", 0.0132, 0.6528, 0.3351], ["Co", "2i", 0.483, 0.1784, 0.3417], ["O", "2i", 0.1791, 0.378, 0.4412], ["O", "2i", 0.1991, 0.6902, 0.1089], ["F", "2i", 0.1984, 0.0457, 0.7569], ["F", "2i", 0.3023, 0.1974, 0.1004], ["F", "2i", 0.3016, 0.8723, 0.4339], ["F", "2i", 0.3062, 0.5384, 0.7681]]}}, "notes_on_the_results": {"notes": ["Through their 2 O and 4 F, Co1 and Co2 each share edges with 2 Co, and corners with 8 Co (Co–O/F–Co 124 to 133°). Through its 3 O and 3 F, Co3 shares edges with 2 Co, and corners with 8 Co (Co–O/F–Co 123 to 139°). Through its 1 O and 5 F, Co4 shares edges with 2 Co, and corners with 8 Co (Co–O/F–Co 123 to 139°).", "Another structure of this formula, one from the Materials Project in space group Pmn2_1, lies 11 meV per atom below the crystal. That structure has a formation energy of −1.836 eV per atom and 10.8 Å³ per atom, and is listed with 18 atoms in its primitive cell. On its own mesh of k-points, that structure's gap is 1.3 eV in r²SCAN+U (a full calculation may find another magnetic order, and a gap that differs by about 1 eV).", "Occupations of the d shells' natural orbitals, out of 1 for each spin, with U = 2.3 eV on Co: Co1, majority 1.00 × 3, 0.99, 0.98 and minority 0.99 × 2, 0.13, 0.07, 0.03; Co2, majority 1.00 × 2, 0.99 × 2, 0.96 and minority 0.99 × 2, 0.14, 0.07, 0.05; Co3, majority 1.00 × 2, 0.99 × 2, 0.97 and minority 1.00, 0.34, 0.30, 0.24, 0.11; Co4, majority 1.00 × 3, 0.99 × 2 and minority 1.00, 0.32, 0.24, 0.22, 0.13.", "The electrons with a U may settle in several states, and this is the lowest that a search found in this cell.", "The band gap is indirect, from the zone-boundary point k = (0, 0.5, 0) to the zone-boundary point k = (0, 0, 0.5). Both edges of the gap belong to the minority spin. The least direct gap within one spin lies at the zone-boundary point k = (0, 0.5, 0). Here k is in the reciprocal axes of the conventional cell."]}, "run_times": {"relaxation_and_ground_state": ["The learned potential PET-OMat, first guess at the structure, which DFT may not use (18 atoms): 7 s on 4 vCPUs (Intel Xeon).", "r²SCAN+U single point, 117 runs (spin-polarised): from 8 s (18 atoms, 48 k-points) to 6.8 min (36 atoms, 96 k-points) on 16 vCPUs, summing to 1.7 h.", "r²SCAN+U single point, 4 runs (18 atoms, light settings): from 12 s to 54 s (both of those: 24 k-points, spin-polarised) on 4 vCPUs, summing to 1.8 min.", "r²SCAN+U search for the lowest filling of the orbitals, 3 runs (18 atoms, spin-polarised, light settings): from 4.2 min to 23 min (both of those: 12 k-points) on 4 vCPUs (Intel Xeon), summing to 33 min.", "r²SCAN+U relaxation, 20 runs (spin-polarised): from 20 s (18 atoms, 96 k-points, 6 steps) to 33 min (36 atoms, 48 k-points, 10 steps) on 16 vCPUs, summing to 1.8 h.", "r²SCAN+U single point, 6 runs (spin-polarised, light settings): from 55 s (18 atoms, 72 k-points) to 13 min (36 atoms, 36 k-points) on 16 vCPUs, summing to 29 min.", "r²SCAN+U single point with band energies, 2 runs (18 atoms, 192 k-points, spin-polarised): 41 s (bands at 14 k-points) and 67 s (bands at 294 k-points) on 16 vCPUs (Intel Xeon).", "Together these used 67 vCPU-hours."]}}